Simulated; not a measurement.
{"formula": "BaAg2Bi2O6", "space_group": "C2/m", "property": "relaxed structure and formation energy", "method": {"name": "r²SCAN", "program": "dft", "known_error": "On oxides and halides in our tests, it missed measured formation enthalpies by 0.07 eV per atom and volumes by 1% on average. Its competing phases and elements may have used any of our builds. Put on one zero, their energies agreed within 0.13 meV per atom in nine of ten, but about one magnetic run in fifty ended in another state."}, "notes": ["A learned potential took the relaxation's first steps, and DFT finished it. No distortion of lower symmetry was looked for, except any that an order of spins or orbitals brings, so the crystal may be unstable against one.", "The values with spin–orbit coupling rest on a further run, with no atom moved. All the others leave it out. In our tests on four compounds of Pb, formation energies lay 0.12 eV per atom below measured enthalpies on average without the coupling, and 0.03 below with it.", "The hull is built from a list of measured and predicted phases of these elements, in the same method. Most of those were relaxed by a learned potential and then loosely by DFT, which in a few left the potential's cell as it was.", "In our tests the cohesive energies of 22 transition metals missed by 0.4 eV per atom on average, and a compound carries its elements' errors in proportion.", "Without spin–orbit coupling, which lowers free atoms of Tl, Pb, Bi and Po, the cohesive energy is too high.", "A label such as O1 counts that element's sites, in the structure's order.", "The formation energy is relative to fcc Ag, bcc Ba, rhombohedral Bi and O₂ molecules.", "Our list of phases has no other structure of this formula, so none was compared.", "r²SCAN puts Cu's and Ag's filled d levels too high, so such a compound's gap is typically 0.8 to 1.5 eV too narrow, and can close."], "caution": "Some of these results are doubtful; see the notes after them.", "structure": {"cell": {"a": 6.459, "b": 10.771, "c": 6.985, "beta": 113.98}, "sites": [["Ag", "4g", 0, 0.1988, 0], ["Ba", "2c", 0, 0, 0.5], ["Bi", "4h", 0, 0.3406, 0.5], ["O", "4i", 0.4515, 0, 0.669], ["O", "8j", 0.1246, 0.1951, 0.3209]], "relaxed_in": "r²SCAN", "before_relaxation": {"source": "a calculated one from the Alexandria database", "space_group": "P-1", "cell": {"a": 6.359, "b": 6.363, "c": 7.067, "alpha": 104.04, "beta": 99.85, "gamma": 118.16}, "sites": [["Ag", "2i", 0.2012, 0.8032, 0.5001], ["Ba", "1a", 0, 0, 0], ["Bi", "2i", 0.3395, 0.6578, 0.9971], ["O", "2i", 0.0688, 0.687, 0.18], ["O", "2i", 0.3253, 0.9269, 0.8209], ["O", "2i", 0.4439, 0.4559, 0.1702]]}}, "values": {"formation_energy_eV_per_atom": -1.1, "energy_above_hull_meV_per_atom": 156, "cohesive_energy_eV_per_atom": 3.77, "band_gap_eV": 0.0, "states_at_fermi_level_per_eV_per_atom": 0.04, "unenhanced_sommerfeld_coefficient_mJ_per_K2_per_mol_of_atoms": 0.1, "density_g_per_cm3": 6.48, "volume_Å3_per_atom": 20.19, "magnetic_order": "none", "formation_energy_with_spin_orbit_eV_per_atom": -1.014, "band_gap_with_spin_orbit_eV": 0.0, "states_at_fermi_level_with_spin_orbit_per_eV_per_atom": 0.04, "dimensions_of_bonding": 3, "is_polar": false, "nearest_neighbours_Å": {"Ag–O": 2.05, "Bi–O": 2.18, "Ba–O": 2.66}, "neighbours": {"Ag": "2 O at 2.05 Å (178° apart)", "Ba": "6 O (2 at 2.66 and 4 at 2.73 Å)", "Bi": "6 O (2 at 2.18, 2 at 2.26 and 2 at 2.34 Å) [BiO₆ octahedron, angles 70 to 101°]", "O1": "2 Bi at 2.18 Å (104° apart) and 1 Ba at 2.66 Å", "O2": "1 Ag at 2.05 Å, 2 Bi at 2.26 and 2.34 Å and 1 Ba at 2.73 Å"}, "shortest_distances_of_other_pairs_Å": {"Ag–Ag": 3.41, "Bi–Bi": 3.43, "Ba–Bi": 3.66, "Ag–Bi": 3.69}, "lowest_mixture_of_other_formulas": [{"formula": "Ag2BiO3", "space_group": "Pnn2", "share_of_atoms": 0.545, "formation_energy_eV_per_atom": -0.641, "structure_is_from": "the Materials Project"}, {"formula": "BaBiO3", "space_group": "C2/m", "share_of_atoms": 0.455, "formation_energy_eV_per_atom": -1.995, "structure_is_from": "the Materials Project"}], "energy_above_that_mixture_meV_per_atom": 156}, "notes_on_the_results": {"notes": ["The states at the Fermi level are averaged over about 0.1 eV. Its bands overlap so little that this average may be what gives it most of them, so they and the Sommerfeld coefficient are only rough.", "The crystal's relaxation began in space group P-1 with 11 atoms in the primitive cell, and ended within 0.03 Å of the higher symmetry of space group C2/m.", "Through its 6 O, Ba shares edges with 6 Bi. Through its 6 O, Bi shares edges with 3 Ba and 3 Bi. That count leaves out Ag.", "No lower state came from starting with parallel or opposed spins.", "It has no gap, as the valence and conduction bands overlap, by at least 0.11 eV.", "With spin–orbit coupling it has no gap, as the valence and conduction bands overlap by at least 0.10 eV. Without it there is none, as they overlap by at least 0.11 eV. The two overlaps come from different k-points, so a change in them needn't all be the coupling's."]}, "run_times": {"relaxation_and_ground_state": ["The learned potential PET-MAD, first guess at the structure, which DFT may not use (11 atoms): 14 s on 4 vCPUs (AMD EPYC).", "r²SCAN single point, 5 runs (11 atoms): from 12 s (100 k-points, light settings) to 18 s (48 k-points, spin-polarised) on 4 vCPUs (AMD EPYC), summing to 71 s.", "r²SCAN single point, 8 runs: from 9 s (11 atoms, 100 k-points, spin-polarised, light settings) to 25 s (22 atoms, 60 k-points, spin-polarised, light settings) on 16 vCPUs (AMD EPYC), summing to 1.9 min.", "r²SCAN relaxation, 5 runs (11 atoms): from 16 s (100 k-points, 7 steps) to 36 s (6×6×6 k-mesh, 7 steps) on 16 vCPUs (AMD EPYC), summing to 2.0 min.", "r²SCAN single point with band energies, 3 runs (11 atoms, 216 k-points): from 14 s (bands at 68 k-points) to 22 s (bands at 552 k-points) on 16 vCPUs (AMD EPYC), summing to 51 s.", "r²SCAN single point with density of states (11 atoms, 100 k-points, 800-point k-mesh for the density of states): 22 s on 16 vCPUs (AMD EPYC).", "r²SCAN+SOC single point with density of states (11 atoms, 100 k-points, 800-point k-mesh for the density of states): 4.9 min on 16 vCPUs (AMD EPYC).", "r²SCAN+SOC single point with band energies (11 atoms, 100 k-points, bands at 16 k-points): 17 s on 16 vCPUs (AMD EPYC).", "Together these used 2.8 vCPU-hours."]}}